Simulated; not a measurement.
{"material": "ZrNiSb", "space_group": "Pnma (62)", "method": "Plane-wave PAW DFT in our DFT code, on a perfect, fully ordered crystal, which may really be disordered, or stable only at another pressure or temperature. The main method, r²SCAN, relaxed it at 0 K within its space group, and searched its primitive cell for a lower electronic or magnetic state. Its Fermi surface is in r²SCAN, PBEsol, LAK (the meta-GGA of Lebeda, Aschebrock and Kümmel), HSE06 and r²SCAN with spin–orbit coupling, all from that structure and any moments, with no further search. Spin–orbit coupling is left out unless it's named. The interpolated bands were cut into sheets at a row of energies, for a thermal mean at 295 K, and Chambers's formula was summed over the electrons' semiclassical orbits on them, without magnetic breakdown. Except in any section on phonons, the scattering isn't calculated. Every state is assumed to have either the same mean free path λ or the same relaxation time, whose size then cancels from the weak-field Hall coefficient.", "definitions": "The Hall tensor R is that of E = (R B) × J, and is negative for electrons. Its mean is a third of its trace. The Hall density is 1/|eR|, from that mean, and counts the carriers only for a single round pocket. ρλ is the resistivity times an equal path, and its mean is that of the mean conductivity. The Hall mobility is the size of the mean R over the mean resistivity, so in an anisotropic metal it mixes directions. It's left out where the anisotropy is extreme, or puts it above the mobility for every choice of axes. The ballistic conductance is per area of the named plane. x lies along a, y in the plane of a and b, and z at right angles to both.", "tests": "Our tests, as shares of a Hall tensor's largest component (or of 0.5e-10 m³/C, if that is more), for assumed scattering: in the main method, finer meshes and sheets moved about 4,000 metals' tensors at 0 K by a median 0.3%, about one in 100 by over 10%, and the worst by 56%. Our own sum over the triangles stands in for the orbits where the usual sheets failed, where ρλ differs over tenfold between directions, or where the tensors at 0 and 295 K lie very far apart. In PBEsol, VASP with BoltzTraP2 repeated 131 cells of up to 8 atoms within a median 2.5% for equal paths and 5% for equal times, though a tenth were over about 20% off, and the worst 73%. The finer settings moved the mean transverse magnetoresistance at 100 T nm by a median 0.3% of itself and up to 20%, where it's over 0.001%. HSE06's k-mesh is twice as coarse as the others', and neither it nor the phonons' meshes were tested.", "lab_check": "Our Hall coefficients missed their lab check, which was fixed beforehand for equal paths. In 15 nonmagnetic compounds at room temperature, two of them silicides and none an aluminide, the main method's differed from the measured ones by a median 59%, with one sign wrong, and 5 of 14 elements' signs were wrong too. For equal times the compounds' differed by 57%, with no sign wrong. With the phonons' own scattering they differed by 39%, with no sign wrong, in the 14 that gave a value. Most of the measurements are of films or were read off figures, and three doubtful ones were left out. Other studies of three of our worst misses, which we looked for only afterwards, differ from those used by up to tenfold and lie nearer to ours, so these figures may overstate our errors up to twofold.", "series": ["Crystals in Pnma with 4 Ni, 4 Zr and 4 X in the primitive cell: Hall coefficients"], "doubts": ["Some of these results are doubtful; see the notes after them."], "with_the_phonons'_scattering": "Its phonons weren't calculated, so its stability is unchecked too.", "Hall_coefficient_at_295_K_for_assumed_scattering_1e-10_m3_C": {"r²SCAN": {"equal_mean_free_paths": {"field along a": 5.45, "field along b": 3.49, "field along c": 1.94, "mean": 3.63}, "equal_relaxation_times": {"field along a": 6.79, "field along b": 2.93, "field along c": 4.17, "mean": 4.62}}, "PBEsol": {"equal_mean_free_paths": {"field along a": 5.45, "field along b": 3.55, "field along c": 2.13, "mean": 3.71}, "equal_relaxation_times": {"field along a": 6.4, "field along b": 3.09, "field along c": 3.94, "mean": 4.48}}, "LAK": {"equal_mean_free_paths": {"field along a": 5.75, "field along b": 3.84, "field along c": 1.67, "mean": 3.75}, "equal_relaxation_times": {"field along a": 7.47, "field along b": 3.2, "field along c": 4.01, "mean": 4.89}}, "HSE06": {"equal_mean_free_paths": {"field along a": 4.99, "field along b": 4.22, "field along c": 2.12, "mean": 3.77}, "equal_relaxation_times": {"field along a": 7.83, "field along b": 3.76, "field along c": 6.44, "mean": 6.01}}, "r²SCAN with spin–orbit coupling": {"equal_mean_free_paths": {"field along a": 5.47, "field along b": 3.48, "field along c": 1.83, "mean": 3.59}, "equal_relaxation_times": {"field along a": 6.56, "field along b": 2.87, "field along c": 3.71, "mean": 4.38}}}, "its_mean_for_equal_paths": {"sign": "All 5 methods with a value have it positive, though they share that assumption.", "range_across_methods_1e-10_m3_C": 0.18, "as_percent_of_their_mean_size": 4.9}, "from_that_mean": {"r²SCAN": {"sign": "as of holes", "Hall_density_1e22_per_cm3": 1.72, "Hall_density_per_atom": 0.306, "Hall_mobility_for_each_nm_of_path_cm2_V_s": 1.69}, "PBEsol": {"sign": "as of holes", "Hall_density_1e22_per_cm3": 1.68, "Hall_density_per_atom": 0.299, "Hall_mobility_for_each_nm_of_path_cm2_V_s": 1.73}, "LAK": {"sign": "as of holes", "Hall_density_1e22_per_cm3": 1.66, "Hall_density_per_atom": 0.296, "Hall_mobility_for_each_nm_of_path_cm2_V_s": 1.76}, "HSE06": {"sign": "as of holes", "Hall_density_1e22_per_cm3": 1.65, "Hall_density_per_atom": 0.294, "Hall_mobility_for_each_nm_of_path_cm2_V_s": 1.69}, "r²SCAN with spin–orbit coupling": {"sign": "as of holes", "Hall_density_1e22_per_cm3": 1.74, "Hall_density_per_atom": 0.309, "Hall_mobility_for_each_nm_of_path_cm2_V_s": 1.66}}, "by_band_in_r²SCAN_for_equal_paths": {"about": "The bands near the Fermi level, upwards in energy, but for those with next to no part. Two that a screw axis sticks together on a face of the zone count as one.", "bands": [{"percent_of_the_conductivity": 55.4, "part_of_the_mean_Hall_coefficient_1e-10_m3_C": 6.53}, {"percent_of_the_conductivity": 44.6, "part_of_the_mean_Hall_coefficient_1e-10_m3_C": -2.9}]}, "magnetoresistance": {"about": "The rise of the resistivity in a field, in % and to no finer than 0.001, for equal paths. It depends only on the field times the path. A mean is over fields and currents along x, y and z. These values have no lab check.", "transverse_mean": {"r²SCAN": {"100 T nm": 1.4, "1000 T nm": 42.0}, "PBEsol": {"100 T nm": 1.5, "1000 T nm": 43.0}, "LAK": {"100 T nm": 1.4, "1000 T nm": 41.0}, "HSE06": {"100 T nm": 1.4, "1000 T nm": 42.0}, "r²SCAN with spin–orbit coupling": {"100 T nm": 2.3, "1000 T nm": 51.0}}, "longitudinal_mean": {"r²SCAN": {"100 T nm": 0.83, "1000 T nm": 23.0}, "PBEsol": {"100 T nm": 0.87, "1000 T nm": 23.0}, "LAK": {"100 T nm": 0.81, "1000 T nm": 23.0}, "HSE06": {"100 T nm": 0.85, "1000 T nm": 25.0}, "r²SCAN with spin–orbit coupling": {"100 T nm": 0.79, "1000 T nm": 17.0}}, "in_r²SCAN_at_100_T_nm": {"field along x": {"current along x": 0.54, "current along y": 1.4, "current along z": 1.7}, "field along y": {"current along x": 0.62, "current along y": 0.78, "current along z": 1.7}, "field along z": {"current along x": 1.1, "current along y": 2.0, "current along z": 1.2}}}, "Fermi_surface": {"r²SCAN": {"rho_lambda_1e-16_ohm_m2": {"along a": 15.4, "along b": 24.2, "along c": 29.5, "mean": 21.4}, "mean_speed_1e5_m_s": 3.47, "ballistic_conductance_1e15_S_m2": {"(001)": 0.281, "(100)": 0.427, "(010)": 0.332, "(110)": 0.346, "(101)": 0.383, "(011)": 0.323, "(111)": 0.341}}, "PBEsol": {"rho_lambda_1e-16_ohm_m2": {"along a": 15.5, "along b": 24.5, "along c": 29.3, "mean": 21.5}, "mean_speed_1e5_m_s": 3.15, "ballistic_conductance_1e15_S_m2": {"(001)": 0.281, "(100)": 0.426, "(010)": 0.329, "(110)": 0.344, "(101)": 0.382, "(011)": 0.322, "(111)": 0.339}}, "LAK": {"rho_lambda_1e-16_ohm_m2": {"along a": 15.2, "along b": 24.2, "along c": 29.6, "mean": 21.3}, "mean_speed_1e5_m_s": 3.56, "ballistic_conductance_1e15_S_m2": {"(001)": 0.281, "(100)": 0.431, "(010)": 0.332, "(110)": 0.348, "(101)": 0.386, "(011)": 0.323, "(111)": 0.343}}, "HSE06": {"rho_lambda_1e-16_ohm_m2": {"along a": 16.2, "along b": 25.1, "along c": 30.4, "mean": 22.3}, "mean_speed_1e5_m_s": 4.52, "ballistic_conductance_1e15_S_m2": {"(001)": 0.27, "(100)": 0.407, "(010)": 0.32, "(110)": 0.33, "(101)": 0.368, "(011)": 0.311, "(111)": 0.327}}, "r²SCAN with spin–orbit coupling": {"rho_lambda_1e-16_ohm_m2": {"along a": 15.6, "along b": 24.3, "along c": 29.7, "mean": 21.6}, "mean_speed_1e5_m_s": 3.41, "ballistic_conductance_1e15_S_m2": {"(001)": 0.277, "(100)": 0.421, "(010)": 0.329, "(110)": 0.343, "(101)": 0.379, "(011)": 0.32, "(111)": 0.338}}}, "at_0_K": {"Hall_coefficient_1e-10_m3_C": {"r²SCAN": {"equal_mean_free_paths": {"field along a": 4.87, "field along b": 3.14, "field along c": 1.91, "mean": 3.31}, "equal_relaxation_times": {"field along a": 6.11, "field along b": 2.79, "field along c": 4.4, "mean": 4.43}}}, "largest_change_of_a_component_with_finer_meshes_and_sheets_in_r²SCAN": {"equal_mean_free_paths": {"1e-10_m3_C": 0.013, "percent_of_the_largest_component": 0.3}, "equal_relaxation_times": {"1e-10_m3_C": 0.017, "percent_of_the_largest_component": 0.3}}}, "copper_calculated_likewise": {"Hall_coefficient_at_295_K_1e-10_m3_C": {"with_the_phonons'_scattering": {"r²SCAN": -0.399, "PBEsol": -0.389, "RPBE": -0.477}, "equal_mean_free_paths": {"r²SCAN": -0.357, "PBEsol": -0.358, "LAK": -0.35, "HSE06": -0.375}, "equal_relaxation_times": {"r²SCAN": -0.452, "PBEsol": -0.453, "LAK": -0.444, "HSE06": -0.472}}, "transverse_magnetoresistance_at_100_T_nm_percent": {"r²SCAN": 0.027, "PBEsol": 0.027, "LAK": 0.027, "HSE06": 0.028}}, "structure_in_r²SCAN": {"conventional_cell": {"lengths_A": [6.7609, 4.1501, 7.6139], "angles_deg": [90.0, 90.0, 90.0]}, "primitive_vectors_A": [[6.7609, 0.0, 0.0], [0.0, 4.1501, 0.0], [0.0, 0.0, 7.6139]], "fractional_sites": [["Zr", 0.0003, 0.25, 0.1929], ["Zr", 0.4997, 0.75, 0.6929], ["Zr", 0.9997, 0.75, 0.8071], ["Zr", 0.5003, 0.25, 0.3071], ["Ni", 0.3191, 0.25, 0.9111], ["Ni", 0.1809, 0.75, 0.4111], ["Ni", 0.6809, 0.75, 0.0889], ["Ni", 0.8191, 0.25, 0.5889], ["Sb", 0.2059, 0.25, 0.5924], ["Sb", 0.2941, 0.75, 0.0924], ["Sb", 0.7941, 0.75, 0.4076], ["Sb", 0.7059, 0.25, 0.9076]]}, "notes_on_the_results": {"doubts": ["In HSE06 the program warned of a possible lower state, with a gap or unpaired spins, though true metals can get that warning too. None was searched for."]}, "run_times": ["r²SCAN relaxation of the crystal, with a search for lower electronic states, in our DFT code (12 atoms): 610 s on 32 vCPUs (Intel Xeon).", "r²SCAN Fermi sheets at 295 K, with their orbits in a magnetic field, in our DFT code (12 atoms): 167 s on 16 vCPUs (AMD EPYC).", "r²SCAN Fermi sheets at 0 K, with their orbits in a magnetic field, in our DFT code, 2 runs (12 atoms): 38 to 201 s each on 16 vCPUs (Intel Xeon).", "PBEsol Fermi sheets at 295 K, with their orbits in a magnetic field, in our DFT code (12 atoms): 178 s on 16 vCPUs (AMD EPYC).", "LAK Fermi sheets at 295 K, with their orbits in a magnetic field, in our DFT code (12 atoms): 353 s on 16 vCPUs (Intel Xeon).", "HSE06 Fermi sheets at 295 K, with their orbits in a magnetic field, in our DFT code (12 atoms): 348 s on 16 vCPUs (Intel Xeon).", "r²SCAN with spin–orbit coupling Fermi sheets at 295 K, with their orbits in a magnetic field, in our DFT code (12 atoms): 344 s on 16 vCPUs (Intel Xeon)."]}